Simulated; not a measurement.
{"formula": "CuCrTiS4", "space_group": "Cm", "property": "altermagnetism and spin splitting", "method": {"name": "r²SCAN", "program": "dft", "known_error": "Its classing of a given order agreed with a second analysis for all 137 antiferromagnets in our tests, so it is as sure as the calculated order and structure."}, "notes": ["In the calculated order, spins are parallel out to 3.46 Å, and opposed in all of the Cr–Cr pairs at 5.94 Å and in half at 6.69 Å. The real crystal's pattern can be another.", "The remaining notes are on the crystal's structure and ground state.", "r²SCAN can choose the wrong magnetic order, or give one to a crystal that really has none."], "caution": "The crystal's structure or ground state is in some doubt; see the notes after the results.", "values": {"is_altermagnet": false, "largest_spin_moment_within_a_sphere_μB": 2.67}, "structure": {"cell": {"a": 12.937, "b": 3.458, "c": 5.938, "beta": 117.42}, "sites": [["Cu", "2a", 0, 0, 0], ["Cr", "2a", 0.2571, 0, 0.2693], ["Ti", "2a", 0.7455, 0, 0.7231], ["S", "2a", 0.1238, 0, 0.4528], ["S", "2a", 0.367, 0, 0.0349], ["S", "2a", 0.6376, 0, 0.9796], ["S", "2a", 0.8772, 0, 0.548]], "relaxed_in": "r²SCAN", "starting_structure": "a calculated one from the Alexandria database"}, "ground_state": {"method": "r²SCAN", "program": "dft", "energy_above_hull_meV_per_atom": 80, "magnetic_order": "antiferromagnetic"}, "notes_on_the_results": {"notes": ["It isn't an altermagnet, since a translation takes one spin's atoms to the other's, which makes the two spins' bands the same at every k-point. None of the orders that were searched is one.", "The remaining notes are on the crystal's structure and ground state.", "The crystal lies 80 meV per atom above another structure of this formula, one from the Materials Project in space group Imma.", "Calculated moments can open a gap as narrow as this crystal's in one that is really a metal, as r²SCAN's do in TaSe₂, though a real gap may also be wider."]}}